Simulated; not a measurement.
{"formula": "NiGaTe2", "space_group": "I-42d", "property": "magnetic moments under pressure", "method": {"name": "r²SCAN+rVV10, from cells of slightly less and more volume with the shape and atoms relaxed, at 0 K", "program": "dft", "known_error": "In our tests of r²SCAN on three strongly magnetic metals, the net moment's fall with pressure was within 12% of the measured one in two of them, but three times too small in YFe₂, and in 29 crystals whose d ln m/d ln V was 1 or more, another meta-GGA found no magnetic order in half, and typically differed by a factor of two in the rest."}, "notes": ["The values leave out spin–orbit coupling."], "caution": "Some of these results are doubtful; see the notes after them.", "structure": {"cell": {"a": 5.918, "c": 11.74}, "sites": [["Ni", "4a", 0, 0, 0], ["Ga", "4b", 0, 0, 0.5], ["Te", "8d", 0.2214, 0.25, 0.125]], "relaxed_in": "r²SCAN+rVV10", "starting_structure": "a calculated one from the Alexandria database"}, "values": {"log_moment_slope_with_log_volume": null, "hydrostatic_bulk_modulus_GPa": 56.0}, "ground_state": {"method": "r²SCAN+rVV10", "program": "dft", "energy_above_hull_meV_per_atom": 114, "magnetic_order": "ferromagnetic"}, "notes_on_the_results": {"notes": ["With 2% less and more volume (steps of 0.02 in ln V), and the shape and atoms relaxed, in the same magnetic order, the pressure changes by +1.27 and −0.96 GPa, which is a bulk modulus of 56.0 GPa. Each 1% of volume changes a by 0.36% and c by 0.28%.", "The integral of the spin density's size, which is 0.13 μB per atom, changes by −8.86% when squeezed and by +45.37% when stretched. Those make no single slope, as where the spin state changes. The squeezed side alone gives a d ln m/d ln V of 4.43 and the stretched side 22.69, and neither counts as a result.", "The remaining notes are on the crystal's structure and ground state.", "DFT often gives a metal weak moments that the real one lacks, so this one's may not be real.", "The Ni ions lie on a symmetry axis and, by a rough count from the net moment, may have their d level partly filled, and no run started from a Jahn–Teller distortion that alternates from ion to ion. So r²SCAN+rVV10 could have missed a gap that needs such a distortion, or an order of the orbitals or charges."]}, "run_times": {"this_property": ["r²SCAN+rVV10 relaxation in a fixed cell, 5 runs (8 atoms, 432 k-points, spin-polarised): from 27 s (1 step) to 56 s (3 steps) on 16 vCPUs, summing to 3.2 min."]}}